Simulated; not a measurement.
{"fragment": "HCHO", "formula": "CH2O", "covered_by": "Cl*, 10 in the cell, or 8.9 a nm²", "face": "Mo(110)", "about": "Part of a network of reactions for the thermal atomic layer deposition of Mo on itself. The slab was cut from the crystal at rev-vdW-DF2's lattice (a = 3.149 Å), and is 6.7 Å thick, with its lowest 50% of atoms held. In rev-vdW-DF2's tests of this slab with Cl, CO and an adatom, a finer k-mesh than the energies' moved an energy of adsorption by up to 0.03 eV (1.5%), a wider cell (where the site was the same) by 0.02 eV (0.8%), and more held layers by 0.02 eV (0.9%), where the percentages are of those energies' mean size. ", "method": "Plane-wave PAW DFT in our DFT code. rev-vdW-DF2 made the structures and vibrations, from starts that learned potentials proposed, and r²SCAN+rVV10, optB88-vdW and RPBE are single points on those structures. optB88-vdW is close kin to rev-vdW-DF2, so their agreement shows little. RPBE has no dispersion, so it binds large fragments too weakly, to the slab and to each other. A star marks what is adsorbed. Energies are electronic, with no zero-point energy unless they say so. PET-MAD ran with D3 dispersion. The slab is Mo64, with its lowest 32 atoms held, in a cell of 1.12 nm² by 22.5 Å, with a dipole correction. Its k-mesh is 2×2 shifted for structures and 3×3 for energies, which are extrapolated from a Gaussian smearing of 0.2 eV. Each energy had a search for lower electronic states. rev-vdW-DF2's also tested for a magnet, and the other methods have spin only where it found one. In a bond or a structure the slab's atoms are marked (s) and the layer's (l), and z is from the slab's highest atom under the layer alone. Atoms count as bonded within 1.22 times the sum of their covalent radii plus 0.1 Å, and hollows of different stacking aren't told apart. Wavenumbers are with the slab held still, so by the reduced mass the stretch of a bond to one of its atoms is too low, by up to about half where that atom is much the lighter. The layer is held still too, so the stretch of a heavy atom's bond to one of its light atoms can be several times too low. The layer's copies are spectators, and whatever the equation names is added to them. Every structure has that same count, which stay whole on the slab but are arranged anew, and its energy is taken against the layer alone, as its own search arranged it, which needn't be the lowest way. What is added can squeeze the spectators into the rest of a small cell, which can cost more than on a wide face at this coverage. Only a metal atom that is added, bare or in a complex, may bond to spectators, and not if one of its ligands is their like. Any other bond to one counts as another species, and so as another step. Whether such a layer would form, or last at a process's temperature, isn't tested here.", "the_layer_alone_in_rev-vdW-DF2": {"copies_by_their_bonds": {"Cl to 3 Mo": 10}}, "known_errors": ["Against 9 binding energies of H, O and small molecules on Ru, Rh and Ir, derived from measurements, the mean absolute error was 0.33 eV (29% of the mean size) in rev-vdW-DF2, 0.49 (43%) in r²SCAN+rVV10, 0.33 (29%) in optB88-vdW and 0.29 (25%) in RPBE. In rev-vdW-DF2, all of them were too strong. RPBE's error is mostly that of NH₃ and two alkanes, which it binds too weakly or not at all. In rev-vdW-DF2, 7 differences between them of over 0.2 eV (0.61 on average) were 25% off, and 100% had the right sign. So rev-vdW-DF2 missed our pass mark (0.2 eV and 25%, with differences under 50% off and 85% right in sign). Trends between faces are barely tested. No measured case had a halogen, a precursor or a large ligand, or was on Mo or a compound.", "That check is of clean faces. Among spectators only two values were checked, water's binding among O on Ru and CO's barrier to burning among O on Rh (with 0.44 of a layer, against the measured 0.5), and the mean absolute error was 0.18 eV (20% of the mean size) in rev-vdW-DF2, 0.33 (37%) in r²SCAN+rVV10, 0.18 (21%) in optB88-vdW and 0.27 (30%) in RPBE. These are too few for a pass.", "A lower arrangement may exist. A fragment that is no step's reactant has seldom had such a start.", "Of 161 random states and tops on covered faces, a search twice as long from another seed found one lower by over 0.1 eV for 29 (18%), by 1.12 eV at most, and only a higher one for 25. It found one for 1 of the 2 that had none.", "In 14 random cases with no spin in the narrower cells, VASP's r²SCAN+rVV10 gave the saddles' heights over their two ends within 0.008 eV of this program's on average (1.0% of their mean size), and 0.04 eV at worst."], "search": "The learned potential PET-MAD relaxed 72 starts, and then 32 changes to the lowest. Another learned potential relaxed the lowest again. DFT relaxed 5 of the proposed structures.", "reaction": "HCHO(g) → HCHO*", "its_energy_eV": {"covered": {"rev-vdW-DF2": -0.69, "r²SCAN+rVV10": -0.96, "optB88-vdW": -0.63, "RPBE": 0.57, "range": "1.53 eV, 215% of their mean size (0.33 eV without RPBE)", "signs": "differ, but only by RPBE's"}, "clean": {"rev-vdW-DF2": -2.39, "r²SCAN+rVV10": -2.68, "optB88-vdW": -2.33, "RPBE": -1.57}}, "rise_from_the_clean_face_eV": {"rev-vdW-DF2": 1.71, "r²SCAN+rVV10": 1.72, "optB88-vdW": 1.7, "RPBE": 2.14, "range": "0.44 eV, 24% of their mean size (0.02 eV without RPBE)", "signs": "agree"}, "in_rev-vdW-DF2": {"bonded": "C to 1 Mo; O to 3 Mo", "bonded_on_the_clean_face": "C to 3 Mo; H to 1 Mo; O to 2 Mo", "bonds_to_the_slab_Å": {"C1–Mo(s)": [2.17], "O4–Mo(s)": [2.1, 2.21, 2.21]}, "own_bonds_Å": {"C1–H2": 1.09, "C1–H3": 1.09, "C1–O4": 1.43}, "bader_charge_e": -0.81, "bader_charges_e": {"C1": 0.17, "H2": 0.05, "H3": 0.05, "O4": -1.08}, "work_function_eV": {"the_layer_alone": 4.63, "with_it": 4.5}, "wavenumbers_cm-1": "228 237 357 407 449 633 815 1055 1114 1408 2991 3085", "to_the_nearest_spectators_Å": ["H2–Cl(l) 2.69", "H3–Cl(l) 2.69", "H2–Cl(l) 2.79"], "structure_Å": "C1 0.00 0.00 1.90; H2 0.41 0.84 2.47; H3 -0.65 -0.67 2.47; O4 1.04 -0.73 1.23; Mo(s) -0.17 0.12 -0.26; Mo(s) 0.83 -2.52 -0.04; Mo(s) 2.66 0.06 -0.04; Cl(l) 2.83 1.80 1.79; Cl(l) -0.75 -3.27 1.79; Cl(l) 0.24 3.52 1.72"}, "run_times": ["a search for a fragment's layers with the learned potential PET-MAD (80 atoms): 1,005 s on 16 vCPUs (AMD EPYC).", "anneals by molecular dynamics, and relaxations with a learned potential, and not DFT (74 atoms): 76 s on one shared H100.", "relaxations with a learned potential, and not DFT, 2 runs (74 to 78 atoms): 2 s each on one shared H100.", "rev-vdW-DF2 relaxation of a slab in our DFT code, 10 runs (74 to 78 atoms): 46 to 344 s each on 16 vCPUs (AMD EPYC, Intel Xeon).", "rev-vdW-DF2 single point on a slab in our DFT code, with a search for lower electronic states, 4 runs (74 to 78 atoms): 24 to 1,358 s each on 16 vCPUs (AMD EPYC, Intel Xeon).", "a search for a fragment's poses with the learned potential PET-MAD (68 atoms): 79 s on 16 vCPUs (AMD EPYC).", "a search for a fragment's poses among spectators with the learned potential PET-MAD (78 atoms): 330 s on 16 vCPUs (AMD EPYC).", "r²SCAN+rVV10 single point on a slab in our DFT code, with a search for lower electronic states, 2 runs (74 to 78 atoms): 142 to 256 s each on 16 vCPUs (AMD EPYC, Intel Xeon).", "optB88-vdW single point on a slab in our DFT code, with a search for lower electronic states, 2 runs (74 to 78 atoms): 40 to 71 s each on 16 vCPUs (AMD EPYC).", "RPBE single point on a slab in our DFT code, with a search for lower electronic states, 2 runs (74 to 78 atoms): 28 to 70 s each on 16 vCPUs (AMD EPYC).", "rev-vdW-DF2 force constants of an adsorbate by finite differences in our DFT code (78 atoms): 337 s on 16 vCPUs (AMD EPYC)."]}